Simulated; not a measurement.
{"title": "The resistivity that dilute O adds to Al5W", "method": "Plane-wave PAW DFT in our DFT code, at 570 eV with a Fermi–Dirac smearing of 0.1 eV. In a small cell of 96 sites, r²SCAN relaxed each defect from one or more shaken starts with no symmetry, and the lowest end was searched for lower electronic and magnetic states in each functional but LAK, which is run without spin, and only where r²SCAN finds no moment. A moment that gains under 0.01 eV is dropped. That form, and up to two within 0.2 eV of it, were then relaxed with their symmetry held in a large cell of 216 sites at the crystal's own lattice, which chose between them. The resistivity is that of a lone defect in the infinite metal, to all orders in the large cell's self-consistent potential (on 3×3×3 k-points), and is averaged over its equivalent sites and orientations. One at.% is one defect for each 100 of the crystal's atoms. At the Al site 2b and the Al site 2d, a separate search in that small cell began with the guest in holes beside the empty site, or in the place of an unlike neighbour that had moved onto it. A few of its lowest new ends were further starts, and were ranked in the large cell too. One is taken if it's lower by about 0.02 eV or more. PBEsol, RPBE and LAK take the same structure, scaled to their own volume of the crystal. It's the cold, dilute limit, with no phonons, clusters or Kondo effect, and with no spin–orbit coupling unless that is named.", "our tests": "In our r²SCAN tests on about ten symmetric defects in six good metals, a denser mesh or a smearing of 0.04 eV changed the resistivity by at most 2%, and a cell of half the size by at most 4% (or 5% for one very weak scatterer). On 28 impurities' places, about twice as many fresh starts of the same kinds found nothing lower by more than about 0.01 eV, but other kinds of start often did. The functionals' spread is no bound on the error. Every guest between the sites also had a separate search, which began with it in a host atom's place. That found a lower form for about one in twelve, all in compounds, and their records give that form or tell of it. About half of all the guests between the sites also had a wider search in VASP, which led to a form lower than ours for about 4% of them, so some of the rest probably have one too. Where H, B, C, N, O, F, P, S, Cl or Ar stands for a host atom, it was also searched from farther off that site. That found a lower form or pair at about one site in five, as their records say. Other guests had that search only in a few roomy hosts. About 600 of the searched sites also had a wider search in VASP, which led to a still lower form or pair at about 4% of them, so some of the rest probably have one too.", "lab check": "This method passed its lab check on elemental metals. The main method differed from the measured residual resistivities of 67 solutes and vacancies, in 12 elemental metals, by 30% on average, where our limit for passing is 35%. The 6 vacancies were off by a factor of 1.6 on average (5 too high), and the 12 solutes in cobalt by a factor of 1.6 on average (11 too low). The worst was a magnetic solute, too low by a factor of 4.9 in r²SCAN, but within a quarter in three other functionals. The main method differed from 6 less certain values, among them Ru's only two, by a factor of 2.3 on average. We found no measurement for Rh, Ir or a compound.", "host": {"formula": "Al5W", "structure": "space group P6_322", "space group": "P6_322 (182)", "a, b and c in r²SCAN, Å": [4.869, 4.869, 8.835]}, "defects": [{"defect": "O between the sites", "the added resistivity in the dilute limit, in µΩ·cm per at.%, as a mean over directions": {"r²SCAN": 8.86, "PBEsol": 8.92, "RPBE": 8.98, "LAK": 9.44}, "the methods' range, as % of their mean": 6, "that resistivity along each axis, in r²SCAN": {"a": 8.95, "c": 8.67}, "that resistivity from the small cell, in r²SCAN": {"relaxed": 8.72, "relaxed, with spin–orbit coupling": 9.17}, "the relaxed defect, in r²SCAN": {"nearest atoms' distances from it, Å (and those of their sites in the perfect crystal)": ["3 Al at 1.83 (1.65)", "1 Al at 2.02 (2.07)"], "largest move of a host atom, Å": 0.18, "swelling of the crystal at a fixed number of sites, Å³, from the stress": 7.1}, "search": {"starts": 10, "of which ended in this form": 2, "next lowest ends, in r²SCAN": [{"eV higher, in the small cell": 1.25, "nearest atoms": {"Al": 4}, "shortest distance, Å": 1.82}, {"eV higher, in the small cell": 1.76, "nearest atoms": {"Al": 3, "W": 1}, "shortest distance, Å": 1.77}, {"eV higher, in the small cell": 1.78, "nearest atoms": {"Al": 3, "W": 1}, "shortest distance, Å": 1.78}]}, "doubts": ["Some of these results are doubtful; see the notes after them."], "notes_on_the_results": {"doubts": ["Defects add very much in this crystal, as they do in semimetals. The value is only the slope at vanishing concentration, with the pure, cold crystal's Fermi level. A whole at.% would shift and blur the bands, and may add far less, as it may at room temperature."]}}, {"defect": "O in a hole 2.4 Å from a vacancy on the Al site 2b", "the added resistivity in the dilute limit, in µΩ·cm per at.%, as a mean over directions": {"r²SCAN": 27.8, "PBEsol": 28.8, "RPBE": 29.5, "LAK": 27.9}, "the methods' range, as % of their mean": 6, "that resistivity along each axis, in r²SCAN": {"a": 26.0, "c": 31.4}, "that resistivity from the small cell, in r²SCAN": {"relaxed": 28.5, "with the host's atoms left on their sites": 31.5, "relaxed, with spin–orbit coupling": 30.5}, "the relaxed defect, in r²SCAN": {"nearest atoms' distances from it, Å (and those of their sites in the perfect crystal)": ["3 Al at 1.81 (1.65)", "1 Al at 1.96 (2.04)"], "largest move of a host atom, Å": 0.17, "distance from the site's middle, Å": 2.37, "swelling of the crystal at a fixed number of sites, Å³, from the stress": 4.8}, "search": {"starts": 7, "of which ended in this form": 1, "next lowest ends, in r²SCAN": [{"eV higher, in the large cell": 1.51, "nearest atoms": {"Al": 4, "W": 1}, "shortest distance, Å": 1.87}, {"eV higher, in the small cell": 1.65, "nearest atoms": {"Al": 2, "W": 1}, "shortest distance, Å": 1.74}, {"eV higher, in the small cell": 3.59, "nearest atoms": {"Al": 2, "W": 2}, "shortest distance, Å": 1.77}]}, "doubts": ["Some of these results are doubtful; see the notes after them."], "notes_on_the_results": {"doubts": ["Defects add very much in this crystal, as they do in semimetals. The value is only the slope at vanishing concentration, with the pure, cold crystal's Fermi level. A whole at.% would shift and blur the bands, and may add far less, as it may at room temperature."]}}, {"defect": "O in a hole 2.2 Å from a vacancy on the Al site 2d", "the added resistivity in the dilute limit, in µΩ·cm per at.%, as a mean over directions": {"r²SCAN": 51.3, "PBEsol": 53.2, "RPBE": 53.6, "LAK": 49.6}, "the methods' range, as % of their mean": 8, "that resistivity along each axis, in r²SCAN": {"a": 41.2, "c": 71.5}, "that resistivity from the small cell, in r²SCAN": {"relaxed": 53.9, "with the host's atoms left on their sites": 59.6, "relaxed, with spin–orbit coupling": 55.7}, "the relaxed defect, in r²SCAN": {"nearest atoms' distances from it, Å (and those of their sites in the perfect crystal)": ["3 Al at 1.77 (1.61)"], "largest move of a host atom, Å": 0.18, "distance from the site's middle, Å": 2.2, "swelling of the crystal at a fixed number of sites, Å³, from the stress": 5.8}, "search": {"starts": 11, "of which ended in this form": 1, "next lowest ends, in r²SCAN": [{"eV higher, in the large cell": 0.2, "nearest atoms": {"Al": 4, "W": 1}, "shortest distance, Å": 1.89}, {"eV higher, in the large cell": 0.41, "nearest atoms": {"Al": 2, "W": 1}, "shortest distance, Å": 1.77}, {"eV higher, in the small cell": 0.41, "nearest atoms": {"Al": 2, "W": 1}, "shortest distance, Å": 1.75}]}, "doubts": ["Some of these results are doubtful; see the notes after them."], "notes_on_the_results": {"doubts": ["Defects add very much in this crystal, as they do in semimetals. The value is only the slope at vanishing concentration, with the pure, cold crystal's Fermi level. A whole at.% would shift and blur the bands, and may add far less, as it may at room temperature.", "In r²SCAN it lies 0.9 eV above two separate defects, O between the sites and a vacancy on the Al site 2d, so it's probably only metastable against parting into those."]}}, {"defect": "O bound to a vacancy on the Al site 6g", "the added resistivity in the dilute limit, in µΩ·cm per at.%, as a mean over directions": {"r²SCAN": 19.8, "PBEsol": 20.2, "RPBE": 20.2, "LAK": 19.7}, "the methods' range, as % of their mean": 3, "that resistivity along each axis, in r²SCAN": {"a": 20.0, "c": 19.5}, "that resistivity from the small cell, in r²SCAN": {"relaxed": 22.5, "with the host's atoms left on their sites": 33.4, "relaxed, with spin–orbit coupling": 23.8}, "the relaxed defect, in r²SCAN": {"nearest atoms' distances from it, Å (and those of their sites in the perfect crystal)": ["2 Al at 1.81 (1.62)", "2 Al at 1.96 (2.21)"], "largest move of a host atom, Å": 0.29, "distance from the site's middle, Å": 1.68, "swelling of the crystal at a fixed number of sites, Å³, from the stress": 0.8}, "search": {"starts": 10, "of which ended in this form": 1, "next lowest ends, in r²SCAN": [{"eV higher, in the small cell": 1.02, "nearest atoms": {"Al": 3}, "shortest distance, Å": 1.8}, {"eV higher, in the small cell": 1.37, "nearest atoms": {"Al": 3, "W": 1}, "shortest distance, Å": 1.84}, {"eV higher, in the small cell": 1.43, "nearest atoms": {"Al": 2, "W": 1}, "shortest distance, Å": 1.8}]}, "doubts": ["Some of these results are doubtful; see the notes after them."], "notes_on_the_results": {"doubts": ["Defects add very much in this crystal, as they do in semimetals. The value is only the slope at vanishing concentration, with the pure, cold crystal's Fermi level. A whole at.% would shift and blur the bands, and may add far less, as it may at room temperature."]}}, {"defect": "O bound to a vacancy on the W site", "the added resistivity in the dilute limit, in µΩ·cm per at.%, as a mean over directions": {"r²SCAN": 118.0, "PBEsol": 119.0, "RPBE": 122.0, "LAK": 116.0}, "the methods' range, as % of their mean": 5, "that resistivity along each axis, in r²SCAN": {"a": 107.0, "c": 139.0}, "that resistivity from the small cell, in r²SCAN": {"relaxed": 116.0, "with the host's atoms left on their sites": 107.0, "relaxed, with spin–orbit coupling": 118.0}, "the relaxed defect, in r²SCAN": {"nearest atoms' distances from it, Å (and those of their sites in the perfect crystal)": ["3 Al at 1.81 (1.63)", "1 Al at 1.91 (1.98)"], "largest move of a host atom, Å": 0.18, "distance from the site's middle, Å": 2.44, "swelling of the crystal at a fixed number of sites, Å³, from the stress": 9.0}, "search": {"starts": 10, "of which ended in this form": 1, "next lowest ends, in r²SCAN": [{"eV higher, in the small cell": 0.28, "nearest atoms": {"Al": 3}, "shortest distance, Å": 1.79}, {"eV higher, in the small cell": 0.32, "nearest atoms": {"Al": 4}, "shortest distance, Å": 1.84}, {"eV higher, in the small cell": 0.45, "nearest atoms": {"Al": 4}, "shortest distance, Å": 1.83}]}, "doubts": ["Some of these results are doubtful; see the notes after them."], "notes_on_the_results": {"doubts": ["Defects add very much in this crystal, as they do in semimetals. The value is only the slope at vanishing concentration, with the pure, cold crystal's Fermi level. A whole at.% would shift and blur the bands, and may add far less, as it may at room temperature."]}}], "where it sits": {"about": "Each place's energy over the lowest one's, in eV, with any host atom that it replaces returned to the crystal. Vibrations are left out, and this doesn't say how much dissolves. The energies depend on the host's chemical potentials, and are given at the two outer bounds, where one of its own point defects costs nothing. A compound that forms a second phase first can stop an eV or more short of either. A functional is left out if those defects lack it, or if in it they would form by themselves. A place that is lowest at both bounds is lowest at any composition, and otherwise these don't settle it.", "at the bound that is rich in Al": {"between the sites": {"r²SCAN": 0.0, "PBEsol": 0.0, "RPBE": 0.0}, "in a hole 2.4 Å from a vacancy on the Al site 2b": {"r²SCAN": 1.7, "PBEsol": 1.77, "RPBE": 1.5}, "in a hole 2.2 Å from a vacancy on the Al site 2d": {"r²SCAN": 3.11, "PBEsol": 3.08, "RPBE": 2.81}, "bound to a vacancy on the Al site 6g": {"r²SCAN": 1.48, "PBEsol": 1.47, "RPBE": 1.29}, "bound to a vacancy on the W site": {"r²SCAN": 0.67, "PBEsol": 0.75, "RPBE": 0.6}}, "at the bound that is rich in W": {"between the sites": {"r²SCAN": 0.0, "PBEsol": 0.0, "RPBE": 0.0}, "in a hole 2.4 Å from a vacancy on the Al site 2b": {"r²SCAN": 1.17, "PBEsol": 1.28, "RPBE": 1.02}, "in a hole 2.2 Å from a vacancy on the Al site 2d": {"r²SCAN": 2.58, "PBEsol": 2.59, "RPBE": 2.33}, "bound to a vacancy on the Al site 6g": {"r²SCAN": 0.95, "PBEsol": 0.98, "RPBE": 0.81}, "bound to a vacancy on the W site": {"r²SCAN": 3.33, "PBEsol": 3.21, "RPBE": 3.0}}, "halfway between those": {"between the sites": {"r²SCAN": 0.0, "PBEsol": 0.0, "RPBE": 0.0}, "in a hole 2.4 Å from a vacancy on the Al site 2b": {"r²SCAN": 1.43, "PBEsol": 1.52, "RPBE": 1.26}, "in a hole 2.2 Å from a vacancy on the Al site 2d": {"r²SCAN": 2.85, "PBEsol": 2.83, "RPBE": 2.57}, "bound to a vacancy on the Al site 6g": {"r²SCAN": 1.21, "PBEsol": 1.23, "RPBE": 1.05}, "bound to a vacancy on the W site": {"r²SCAN": 2.0, "PBEsol": 1.98, "RPBE": 1.8}}}, "series": ["The resistivity of O between the sites in conductors for wiring (those whose own defects typically add over 60 µΩ·cm per at.%)", "The resistivity of foreign atoms between the sites of Al5W", "The resistivity of O in place of an atom in conductors for wiring (those whose own defects typically add over 60 µΩ·cm per at.%)", "The resistivity of foreign atoms on the Al site 2b of Al5W", "The resistivity of foreign atoms on the Al site 2d of Al5W", "The resistivity of foreign atoms on the Al site 6g of Al5W", "The resistivity of foreign atoms on the W site of Al5W"], "structures, in r²SCAN": {"crystal": {"primitive vectors, Å": [[4.869, 0.0, 0.0], [-2.4345, 4.2167, 0.0], [0.0, 0.0, 8.8346]], "atoms, Å": ["Al 0 0 6.6259", "Al 0 0 2.2086", "Al 0 2.8111 6.6259", "Al 2.4345 1.4056 2.2086", "Al 0.8212 1.4223 0", "Al -0.8212 1.4223 4.4173", "Al 1.6423 0 4.4173", "Al 3.2267 0 0", "Al -1.6133 2.7944 0", "Al 1.6133 2.7944 4.4173", "W 0 2.8111 2.2086", "W 2.4345 1.4056 6.6259"], "supercell, in primitive vectors": [[3, 0, 0], [0, 3, 0], [0, 0, 2]]}, "O between the sites": {"place in the crystal, Å": [0.0, 0.0, 0.142], "nearest atoms, from there": ["O 0 0 0", "Al 0.908 1.58 -0.151", "Al 0.915 -1.577 -0.151", "Al -1.823 -0.004 -0.151", "Al 0 0 2.021", "Al 0 0 -2.41", "Al 3.238 0 -0.139", "Al -1.619 2.805 -0.139", "Al -1.619 -2.804 -0.139", "Al 2.427 1.395 2.065", "Al -2.422 1.405 2.065", "Al -0.005 -2.8 2.065", "W 0.005 2.851 2.087", "W 2.467 -1.43 2.087", "W -2.472 -1.421 2.087", "Al -0.01 2.8 -2.351", "Al 2.43 -1.391 -2.351", "Al -2.419 -1.409 -2.351", "W 2.452 1.42 -2.365", "W -2.456 1.414 -2.365", "W 0.003 -2.834 -2.365", "Al 3.3 2.818 -0.151", "Al -4.091 1.449 -0.151", "Al 0.791 -4.267 -0.151", "Al 0.791 4.27 -0.13", "Al 3.303 -2.82 -0.13", "Al -4.094 -1.45 -0.13"]}, "O in a hole 2.4 Å from a vacancy on the Al site 2b": {"place of the site that lost its atom, Å": [0.0, 0.0, 6.626], "nearest atoms, from there": ["O 0 0 -2.373", "Al 0.808 1.372 2.117", "Al 0.785 -1.386 2.117", "Al -1.593 0.014 2.117", "Al 0.012 2.72 0.001", "Al 2.349 -1.37 0.001", "Al -2.361 -1.349 0.001", "Al -0.911 1.538 -2.122", "Al 1.787 0.02 -2.122", "Al -0.876 -1.558 -2.122", "W 2.56 1.477 0.013", "W -2.559 1.479 0.013", "W -0.001 -2.955 0.013", "Al 3.212 -0.002 2.194", "Al -1.604 2.782 2.194", "Al -1.607 -2.781 2.194", "Al 1.615 2.803 -2.192", "Al 1.621 -2.8 -2.192", "Al -3.235 -0.003 -2.192", "Al 0 0 -4.332", "Al 0 0 4.358", "Al 0.794 4.189 2.196", "Al 3.231 -2.782 2.196", "Al -4.025 -1.407 2.196", "Al 3.261 2.813 2.223", "Al -4.067 1.418 2.223", "Al 0.806 -4.231 2.223"]}, "O in a hole 2.2 Å from a vacancy on the Al site 2d": {"place of the site that lost its atom, Å": [0.0, 2.811, 6.626], "nearest atoms, from there": ["O 0 0 -2.202", "Al 0.829 -1.35 2.118", "Al -1.584 -0.043 2.118", "Al 0.755 1.393 2.118", "Al 0.008 -2.729 0.02", "Al -2.367 1.358 0.02", "Al 2.359 1.371 0.02", "Al -0.931 -1.508 -2.123", "Al 1.772 -0.052 -2.123", "Al -0.841 1.56 -2.123", "W 2.566 -1.483 0.02", "W 0.001 2.964 0.02", "W -2.567 -1.481 0.02", "Al -1.609 2.832 2.197", "Al 3.257 -0.023 2.197", "Al -1.648 -2.809 2.197", "Al 1.66 -2.822 -2.186", "Al 1.614 2.849 -2.186", "Al -3.274 -0.026 -2.186", "W 0 0 4.373", "W 0 0 -4.481", "Al 0.832 -4.214 2.195", "Al 3.234 2.827 2.195", "Al -4.065 1.387 2.195", "Al 3.244 -2.836 2.221", "Al 0.834 4.227 2.221", "Al -4.078 -1.391 2.221"]}, "O bound to a vacancy on the Al site 6g": {"place in the crystal, Å": [0.821, 1.422, 0.0], "nearest atoms, from there": ["O -0.841 -1.457 0", "Al -0.773 -1.297 1.953", "Al -0.737 -1.317 -1.953", "Al 1.531 0.013 2.16", "Al -0.755 1.332 -2.16", "Al -0.036 2.684 0.028", "Al 2.343 1.311 -0.028", "Al 2.32 -1.378 -0.02", "Al -2.353 1.32 0.02", "W -0.855 1.471 2.304", "W 1.702 -0.005 -2.304", "Al 0.08 -3.018 0", "Al -2.654 -1.44 0", "Al 1.593 2.785 2.203", "Al 1.615 2.772 -2.203", "Al 1.605 -2.808 -2.212", "Al -3.234 -0.014 2.212", "W 1.632 -2.84 2.214", "W -3.275 -0.007 -2.214", "Al 0.794 -1.411 4.383", "Al -1.618 -0.018 -4.383", "Al -1.642 -0.013 4.406", "Al 0.81 -1.429 -4.406", "Al 0.79 1.382 4.434", "Al 0.802 1.375 -4.434", "Al -3.234 2.772 -2.185", "Al 4.017 -1.415 2.185"]}, "O bound to a vacancy on the W site": {"place in the crystal, Å": [0.0, 2.811, 2.209], "nearest atoms, from there": ["O 0 0 2.436", "Al 0.829 -1.352 -2.192", "Al -1.585 -0.042 -2.192", "Al 0.756 1.394 -2.192", "Al -0.933 -1.528 2.164", "Al 1.79 -0.044 2.164", "Al -0.857 1.572 2.164", "Al 0.003 -2.861 0.004", "Al -2.479 1.427 0.004", "Al 2.476 1.433 0.004", "Al 2.478 -1.432 0", "Al 0.001 2.863 0", "Al -2.48 -1.43 0", "Al -1.58 2.787 -2.192", "Al 3.204 -0.025 -2.192", "Al -1.624 -2.762 -2.192", "Al 1.645 -2.785 2.194", "Al 1.589 2.818 2.194", "Al -3.235 -0.032 2.194", "Al 0 0 4.347", "Al 0 0 -4.383", "Al 3.226 -2.823 -2.228", "Al 0.832 4.206 -2.228", "Al -4.058 -1.383 -2.228", "Al 0.837 -4.25 -2.221", "Al 3.261 2.85 -2.221", "Al -4.099 1.399 -2.221"]}}, "run_times": ["r²SCAN relaxation of the perfect crystal in our DFT code (12 atoms): 27 s on 8 vCPUs (AMD EPYC).", "r²SCAN relaxations from several starts, without symmetry, in our DFT code, 7 runs (96 to 97 atoms): 255 to 3,413 s each on 16 vCPUs (AMD EPYC, AMD EPYC 9R45, Intel Xeon 6975P-C, Intel Xeon Platinum 8259CL).", "r²SCAN search for lower electronic states in our DFT code, 5 runs (96 to 97 atoms): 342 to 821 s each on 16 vCPUs (AMD EPYC, AMD EPYC 9755, Intel Xeon, Intel Xeon 6975P-C, Intel Xeon Platinum 8488C).", "PBEsol stresses of the perfect crystal, for its volume, in our DFT code (12 atoms): 53 s on 8 vCPUs (AMD EPYC).", "PBEsol search for lower electronic states in our DFT code, 5 runs (96 to 97 atoms): 211 to 402 s each on 16 vCPUs (AMD EPYC, AMD EPYC 9755, Intel Xeon, Intel Xeon 6975P-C).", "RPBE stresses of the perfect crystal, for its volume, in our DFT code (12 atoms): 53 s on 8 vCPUs (AMD EPYC).", "RPBE search for lower electronic states in our DFT code, 5 runs (96 to 97 atoms): 122 to 273 s each on 16 vCPUs (AMD EPYC, AMD EPYC 9R45, Intel Xeon, Intel Xeon 6975P-C).", "r²SCAN relaxation in our DFT code, 8 runs (216 to 217 atoms): 269 to 2,324 s each on 16 vCPUs (AMD EPYC, AMD EPYC 9755, Intel Xeon, Intel Xeon 6975P-C).", "r²SCAN residual resistivity in our DFT code, 14 runs (96 to 217 atoms): 133 to 633 s each on 16 vCPUs (AMD EPYC, AMD EPYC 9R45, Intel Xeon, Intel Xeon 6975P-C).", "PBEsol residual resistivity in our DFT code, 5 runs (216 to 217 atoms): 217 to 767 s each on 16 vCPUs (AMD EPYC, Intel Xeon, Intel Xeon Platinum 8259CL).", "RPBE residual resistivity in our DFT code, 5 runs (216 to 217 atoms): 312 to 600 s each on 16 vCPUs (AMD EPYC, AMD EPYC 9755, Intel Xeon, Intel Xeon 6975P-C).", "LAK stresses of the perfect crystal, for its volume, in our DFT code (12 atoms): 88 s on 8 vCPUs (Intel Xeon).", "LAK residual resistivity in our DFT code, 5 runs (216 to 217 atoms): 452 to 643 s each on 16 vCPUs (AMD EPYC, Intel Xeon, Intel Xeon 6975P-C).", "r²SCAN+SOC residual resistivity in our DFT code, in which at least one calculation stopped for want of memory, 5 runs: 325 to 1,968 s each on 16 vCPUs (Intel Xeon, Intel Xeon 6975P-C, Intel Xeon Platinum 8488C).", "r²SCAN+SOC residual resistivity in our DFT code, 5 runs (96 to 97 atoms): 46 to 59 s each on one H100.", "r²SCAN single point on the perfect supercell in our DFT code, 2 runs (96 to 216 atoms): 33 to 43 s each on 16 vCPUs (AMD EPYC).", "PBEsol single point on the perfect supercell in our DFT code (216 atoms): 43 s on 16 vCPUs (AMD EPYC).", "RPBE single point on the perfect supercell in our DFT code (216 atoms): 62 s on 16 vCPUs (AMD EPYC).", "r²SCAN stresses of the perfect crystal, for its volume, in our DFT code (12 atoms): 86 s on 8 vCPUs (Intel Xeon)."]}